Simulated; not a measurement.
{"material": "amorphous SiO₂/largely crystalline HfO₂ with an oxide layer of 75% Sn and 25% Nd", "family": "dipole layers between amorphous silica and largely crystalline hafnia", "design": {"dopant": "Sn", "codopant": "Nd", "share": 25}, "added_cations_1e14_per_cm2": {"Nd": 1.81, "Sn": 5.44}, "method": "Learned potentials made this structure. NEP89 quenched the two films, and PET-MAD relaxed them, and then, with every mass set to 25 u, melted the middle of the stack at 5000 K, held it at 3200 K for 4.5 ps, cooled it to 1400 K in 9 ps and then to 100 K, and relaxed it. r²SCAN in our DFT code at 500 eV (PAW, Γ point, dipole correction) then relaxed it for up to 12 steps, towards 0.12 eV/Å. Atoms tagged 0 stayed where the potentials put them, and those tagged 2 moved as one body. The undoped stacks' and crystalline oxides' values were calculated beforehand in our DFT code, with the same PAW files. A threshold shift is the vacuum step of a blank, which is the same stack with a layer of HfO₂, less this stack's. The learned potential is poor for open 4f shells, so it melted La in place of Nd, and only the DFT relaxation tells the two apart. There Nd is trivalent, with its 4f electrons held in the core, so their levels are left out of the gap.", "check_against_measurements": "This method missed its check: for six elements, differences between mean shifts were 0.32 V off, where 0.25 was allowed and predicting no change gives 0.44. That supports a large change's direction, and not its size. The other quantities are unchecked. No measured shift was compared for Nd. No measured shift was compared for Sn.", "limits": "There is no silicon channel, gate metal or fixed charge, and the layer was put at the interface by hand. The potentials have no explicit long-range electrostatics. PET-MAD's energies favour large dipoles more than r²SCAN's do, so it probably exaggerates differences between layers. The slab's free faces can set its gap. The melt's height is fixed by an assumed volume for each oxide, which the added thickness mostly repeats.", "note": "This is one small glass. Its step scatters from glass to glass by 0.6 to 1.2 V, depending on the layer, so only the mean of many is a prediction. A state's shares are as our DFT code divides it among the atoms, and another division would give other shares.", "caution": "Some of these results are doubtful; see the notes after them.", "zero_of_the_shifts": "The blank only adds HfO₂ to HfO₂, which should shift nothing, yet its vacuum step lies 0.26 ± 0.05 V from that of the stack with no layer, for an unknown cause. So the zero of these shifts is unsure by about that much, and those from the blank were mostly more negative than the measured ones. This layer's mean shift is negative from the blank and positive from the stack with no layer, so the calculation doesn't show which way it moves a threshold.", "threshold_shift_of_all_cells_V": {"mean": -0.174, "standard_error": 0.07, "cells": 122, "mean_from_the_stack_with_no_layer": 0.072}, "r2SCAN": {"vacuum_step_hafnia_less_silica_eV": -1.019, "slab_gap_eV": 3.14, "highest_filled_state_shares": {"O": 0.94, "Si": 0.0, "Hf": 0.05, "Sn": 0.0, "Nd": 0.0}, "lowest_empty_state_shares": {"O": 0.6, "Si": 0.04, "Hf": 0.05, "Sn": 0.29, "Nd": 0.02}, "threshold_shift_V": -0.531, "largest_force_left_eV_per_angstrom": 0.115, "dopants": {"Nd": {"effective_coordination_number": 5.23, "oxygen_bond_angstrom": 2.412, "share_of_its_oxygens_on_Si": 0.4, "share_of_its_oxygens_on_Hf": 0.5}, "Sn": {"effective_coordination_number": 4.99, "oxygen_bond_angstrom": 2.016, "share_of_its_oxygens_on_Si": 0.46, "share_of_its_oxygens_on_Hf": 0.46}}, "Si_O_Si_bridges": 40, "oxygens_on_one_Si": 16, "O_O_bonds": 0}, "structure_from_the_learned_potentials": {"cell_angstrom": [10.5, 10.5, 29.0], "elements": "O O Si O O O O O O O Si O O O Si Si O O Si Si O O Si Si O O Si O Si Si O Si Si Si Si Si O Si Si O Si O Si O O O O O Si O O O O O O Si O O O O O O O Si O O Si O O O O O Hf O O Hf O O O O O Hf Hf Hf O Hf O O O O Hf O O O Hf O O Hf Hf O O O O O O O Hf O O O Hf Hf Hf O O O O O O O O Hf O O O Hf Hf Hf O Hf O Hf O O Hf O O O O Hf Hf Hf O O Sn Sn O O Sn Sn O O Nd O O O O Sn O O O Nd Sn O O O O", "tags": "01011101001011010000100101111100011100000000010100001111011111011111100021121221221111222221221111221121121221112112212122112112122221121122122111111111111111111111111", "positions_angstrom": [[8.918, 8.432, 8.284], [3.401, 1.599, 11.321], [9.775, 1.052, 7.051], [7.97, 10.189, 9.922], [9.916, 8.733, 10.883], [5.691, 0.418, 10.947], [4.837, 8.443, 7.882], [7.47, 9.234, 12.57], [6.283, 1.078, 8.498], [0.777, 1.049, 6.463], [0.49, 7.755, 16.118], [5.702, 6.305, 5.454], [0.718, 0.412, 10.996], [5.746, 7.269, 12.31], [7.134, 6.383, 6.326], [0.204, 9.698, 11.929], [3.78, 4.45, 5.199], [2.109, 9.531, 5.339], [1.842, 8.138, 6.18], [5.511, 2.351, 7.853], [5.035, 9.758, 16.783], [2.535, 3.349, 7.153], [4.111, 5.93, 5.85], [8.701, 3.375, 10.315], [6.579, 3.515, 7.63], [1.418, 8.915, 12.65], [0.426, 1.499, 9.848], [3.219, 7.155, 12.055], [9.078, 5.305, 12.628], [8.661, 8.748, 9.84], [4.159, 5.885, 7.474], [8.142, 3.76, 7.352], [2.794, 3.078, 8.722], [5.652, 2.366, 14.748], [4.57, 6.509, 11.446], [7.294, 7.746, 12.064], [8.94, 2.442, 6.751], [2.239, 0.499, 6.037], [9.228, 8.556, 6.694], [8.087, 7.658, 5.924], [5.133, 6.892, 8.317], [8.111, 5.044, 6.327], [3.501, 2.99, 5.888], [4.367, 2.756, 8.921], [4.866, 2.257, 6.378], [10.178, 2.752, 10.562], [2.849, 6.98, 5.531], [4.805, 6.72, 9.878], [3.508, 9.333, 8.212], [3.264, 0.193, 7.318], [6.653, 6.576, 7.869], [2.259, 8.384, 7.749], [7.657, 7.631, 10.49], [9.044, 0.772, 15.566], [6.552, 7.38, 18.453], [4.1, 0.18, 11.066], [0.204, 7.961, 6.237], [2.616, 4.132, 9.972], [7.564, 2.23, 10.468], [3.379, 8.276, 14.48], [3.893, 9.715, 12.34], [7.619, 9.661, 18.008], [8.663, 4.085, 8.863], [6.887, 0.846, 9.98], [3.555, 9.846, 9.751], [8.364, 4.46, 11.458], [2.97, 8.534, 12.934], [1.784, 1.87, 9.093], [6.609, 3.65, 15.087], [9.102, 10.183, 6.442], [2.8, 1.732, 5.106], [9.939, 0.973, 8.671], [10.358, 7.887, 23.467], [5.152, 5.072, 20.208], [8.552, 10.325, 20.263], [6.858, 2.64, 23.47], [8.546, 2.408, 19.944], [1.611, 3.933, 23.842], [3.358, 1.164, 22.08], [0.096, 6.752, 14.937], [10.356, 9.139, 21.884], [3.358, 2.638, 23.468], [1.768, 5.996, 18.541], [10.313, 8.878, 19.792], [7.728, 6.088, 16.066], [10.231, 3.754, 19.729], [8.608, 1.494, 23.894], [3.358, 6.415, 22.082], [6.859, 6.414, 22.082], [8.606, 9.183, 23.842], [8.608, 5.302, 22.369], [10.086, 2.368, 17.994], [10.359, 6.417, 22.078], [1.607, 1.492, 23.892], [3.65, 8.385, 16.503], [2.736, 9.776, 17.954], [3.775, 7.377, 18.628], [1.455, 1.077, 18.357], [3.358, 7.888, 23.469], [5.108, 1.492, 23.893], [6.649, 4.511, 18.024], [1.485, 2.527, 19.813], [10.357, 1.166, 22.081], [0.059, 5.036, 18.163], [3.381, 1.833, 18.375], [5.109, 6.742, 23.894], [6.873, 3.572, 19.798], [6.857, 9.138, 21.885], [10.357, 3.889, 21.887], [6.476, 1.118, 14.161], [7.084, 8.835, 19.805], [8.657, 0.971, 18.5], [6.859, 7.887, 23.469], [6.906, 1.796, 17.887], [10.353, 10.275, 18.329], [5.104, 3.933, 23.842], [8.604, 3.934, 23.844], [1.426, 7.692, 19.666], [6.858, 1.165, 22.082], [5.097, 9.915, 19.822], [8.61, 6.742, 23.894], [5.108, 0.052, 22.369], [9.822, 7.838, 17.264], [1.624, 10.29, 20.248], [3.358, 3.888, 21.884], [5.09, 0.913, 17.887], [2.69, 2.625, 14.98], [1.607, 0.053, 22.367], [3.393, 4.732, 18.236], [5.108, 5.303, 22.37], [5.107, 9.182, 23.842], [8.606, 0.053, 22.369], [6.858, 3.887, 21.886], [5.204, 2.425, 19.922], [3.178, 8.988, 19.722], [1.606, 9.183, 23.84], [0.963, 9.202, 15.607], [8.731, 7.762, 19.955], [3.358, 9.137, 21.885], [10.358, 2.638, 23.47], [3.411, 3.388, 19.797], [1.607, 5.303, 22.37], [1.607, 6.742, 23.894], [8.576, 4.884, 20.281], [7.838, 7.904, 16.939], [3.433, 3.5, 11.721], [4.445, 2.882, 13.737], [1.454, 4.094, 15.607], [5.18, 5.886, 18.282], [0.424, 0.459, 14.962], [9.314, 4.441, 14.027], [4.759, 4.974, 11.918], [6.03, 5.888, 14.561], [2.264, 3.986, 13.228], [1.606, 1.409, 16.354], [7.338, 8.607, 15.176], [0.086, 5.762, 12.286], [0.829, 5.131, 14.048], [8.042, 6.554, 12.939], [9.832, 10.273, 13.229], [4.627, 1.986, 16.014], [8.653, 4.071, 16.434], [7.874, 10.249, 14.226], [1.639, 4.994, 20.289], [1.851, 7.182, 16.824], [1.728, 1.372, 13.819], [4.815, 6.649, 16.36]]}, "structure_after_r2SCAN": {"cell_angstrom": [10.5, 10.5, 29.0], "elements": "O O Si O O O O O O O Si O O O Si Si O O Si Si O O Si Si O O Si O Si Si O Si Si Si Si Si O Si Si O Si O Si O O O O O Si O O O O O O Si O O O O O O O Si O O Si O O O O O Hf O O Hf O O O O O Hf Hf Hf O Hf O O O O Hf O O O Hf O O Hf Hf O O O O O O O Hf O O O Hf Hf Hf O O O O O O O O Hf O O O Hf Hf Hf O Hf O Hf O O Hf O O O O Hf Hf Hf O O Sn Sn O O Sn Sn O O Nd O O O O Sn O O O Nd Sn O O O O", "tags": "01011101001011010000100101111100011100000000010100001111011111011111100021121221221111222221221111221121121221112112212122112112122221121122122111111111111111111111111", "positions_angstrom": [[8.918, 8.432, 8.284], [3.31, 1.572, 11.243], [9.775, 1.052, 7.051], [7.907, 10.132, 9.915], [9.864, 8.667, 10.848], [5.644, 0.445, 10.947], [4.837, 8.443, 7.882], [7.394, 9.169, 12.482], [6.283, 1.078, 8.498], [0.777, 1.049, 6.463], [0.393, 7.704, 15.926], [5.702, 6.305, 5.454], [0.666, 0.374, 10.952], [5.678, 7.212, 12.296], [7.134, 6.383, 6.326], [0.13, 9.663, 11.868], [3.78, 4.45, 5.199], [2.109, 9.531, 5.339], [1.842, 8.138, 6.18], [5.511, 2.351, 7.853], [4.888, 9.65, 16.59], [2.535, 3.349, 7.153], [4.111, 5.93, 5.85], [8.686, 3.342, 10.299], [6.579, 3.515, 7.63], [1.353, 8.904, 12.583], [0.418, 1.504, 9.843], [3.143, 7.157, 11.902], [9.0, 5.218, 12.583], [8.602, 8.698, 9.827], [4.159, 5.885, 7.474], [8.142, 3.76, 7.352], [2.794, 3.078, 8.722], [5.502, 2.25, 14.581], [4.509, 6.464, 11.413], [7.227, 7.671, 12.013], [8.94, 2.442, 6.751], [2.239, 0.499, 6.037], [9.228, 8.556, 6.694], [8.087, 7.658, 5.924], [5.133, 6.892, 8.317], [8.111, 5.044, 6.327], [3.501, 2.99, 5.888], [4.367, 2.756, 8.921], [4.866, 2.257, 6.378], [10.173, 2.756, 10.566], [2.849, 6.98, 5.531], [4.823, 6.664, 9.865], [3.508, 9.333, 8.212], [3.264, 0.193, 7.318], [6.653, 6.576, 7.869], [2.259, 8.384, 7.749], [7.594, 7.564, 10.44], [8.89, 0.657, 15.496], [6.36, 7.176, 18.216], [4.057, 0.173, 11.051], [0.204, 7.961, 6.237], [2.61, 4.133, 9.968], [7.585, 2.17, 10.453], [3.275, 8.168, 14.348], [3.839, 9.707, 12.322], [7.452, 9.467, 17.746], [8.663, 4.085, 8.863], [6.859, 0.817, 9.98], [3.538, 9.813, 9.749], [8.247, 4.397, 11.43], [2.897, 8.5, 12.823], [1.768, 1.881, 9.077], [6.45, 3.546, 14.85], [9.102, 10.183, 6.442], [2.8, 1.732, 5.106], [9.939, 0.973, 8.671], [10.186, 7.603, 23.199], [4.969, 4.8, 19.937], [8.379, 10.085, 19.991], [6.686, 2.356, 23.202], [8.393, 2.16, 19.687], [1.439, 3.649, 23.574], [3.186, 0.88, 21.812], [-0.013, 6.79, 14.681], [10.184, 8.855, 21.616], [3.186, 2.354, 23.2], [1.574, 5.753, 18.226], [10.139, 8.625, 19.501], [7.676, 5.899, 15.895], [10.07, 3.525, 19.456], [8.436, 1.21, 23.626], [3.186, 6.131, 21.814], [6.687, 6.13, 21.814], [8.434, 8.899, 23.574], [8.436, 5.018, 22.101], [9.898, 2.207, 17.72], [10.187, 6.133, 21.81], [1.435, 1.208, 23.624], [3.571, 8.221, 16.334], [2.573, 9.539, 17.739], [3.643, 7.148, 18.398], [1.325, 0.835, 18.16], [3.186, 7.604, 23.201], [4.936, 1.208, 23.625], [6.501, 4.306, 17.777], [1.317, 2.29, 19.576], [10.185, 0.882, 21.813], [-0.157, 4.845, 17.911], [3.222, 1.614, 18.155], [4.936, 6.458, 23.626], [6.742, 3.34, 19.541], [6.685, 8.854, 21.617], [10.185, 3.605, 21.619], [6.343, 0.987, 14.06], [6.896, 8.638, 19.55], [8.513, 0.756, 18.208], [6.687, 7.603, 23.201], [6.822, 1.669, 17.552], [10.204, 10.085, 18.086], [4.932, 3.649, 23.574], [8.432, 3.65, 23.576], [1.257, 7.438, 19.381], [6.686, 0.881, 21.814], [4.932, 9.69, 19.635], [8.438, 6.458, 23.626], [4.936, -0.232, 22.101], [9.744, 7.698, 17.098], [1.453, 10.031, 19.997], [3.186, 3.604, 21.616], [4.984, 0.809, 17.681], [2.547, 2.592, 14.898], [1.435, -0.232, 22.098], [3.237, 4.502, 17.949], [4.936, 5.018, 22.101], [4.935, 8.898, 23.574], [8.434, -0.231, 22.101], [6.686, 3.603, 21.618], [5.079, 2.171, 19.587], [3.01, 8.729, 19.488], [1.434, 8.899, 23.572], [0.829, 9.17, 15.465], [8.542, 7.536, 19.632], [3.186, 8.853, 21.616], [10.186, 2.354, 23.202], [3.248, 3.173, 19.528], [1.435, 5.019, 22.101], [1.435, 6.458, 23.626], [8.408, 4.644, 20.009], [7.757, 7.668, 16.788], [3.373, 3.457, 11.717], [4.283, 2.709, 13.569], [1.392, 4.094, 15.565], [5.02, 5.656, 18.024], [0.276, 0.417, 14.816], [9.229, 4.346, 13.981], [4.691, 4.946, 11.942], [5.996, 5.789, 14.385], [2.226, 4.035, 13.206], [1.498, 1.3, 16.188], [7.235, 8.419, 15.04], [-0.001, 5.633, 12.202], [0.73, 5.101, 13.998], [7.972, 6.481, 12.883], [9.714, 10.218, 13.138], [4.499, 1.922, 15.868], [8.387, 3.791, 16.279], [7.729, 10.115, 14.174], [1.493, 4.749, 19.989], [1.735, 7.046, 16.58], [1.468, 1.487, 13.68], [4.703, 6.453, 16.119]]}, "notes_on_the_results": {"known_limit": "Where our DFT code holds a lanthanide's 4f shell in the core, it uses pslibrary's PAW files with an added f projector. That projector was set by agreement with VASP, so a repeat in VASP isn't wholly independent. "}, "run_times": ["melt and quench of 2 cells with the learned potential PET-MAD, 64 runs (167 atoms): 2,183 to 5,127 s each on 4 vCPUs (AMD EPYC, Intel Xeon).", "r²SCAN relaxation in our DFT code, 128 runs (167 atoms): 126 to 1,354 s each on 16 vCPUs (AMD EPYC, Intel Xeon).", "HSE06 single point in our DFT code, 3 runs (167 atoms): 932 to 1,155 s each on 16 vCPUs (Intel Xeon)."]}